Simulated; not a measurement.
{"formula": "Sc4SbS2", "space_group": "Cmcm", "property": "phonon-limited electrical resistivity", "method": {"name": "Harmonic phonons and their coupling to the electrons by linear response in PBEsol, with spin–orbit coupling, and then the Boltzmann equation, whose result our own script scales to the converged plasma energy", "program": "dft", "known_error": "In our tests on 16 heavy metals it gave 0.6 to 1.3 times the measured resistivities, and typically 0.85 times."}, "notes": ["The mesh of phonons stands for a supercell 11 Å wide. The electrons' smearing of 0.4 eV, with which the phonons were calculated, can hide a weak charge-density wave. For the sums over the Fermi surface, the phonons and their coupling were interpolated onto a much denser mesh.", "The resistivity that is given without an axis is the inverse of the conductivity's mean over directions, the mean free path is a mean too, and the plasma energy a root mean square.", "In our tests on 19 superconductors, which were without spin–orbit coupling, λ in PBEsol missed the value inferred from experiment by a factor of 1.4 on average.", "It's in PBEsol since we don't run r²SCAN's linear response with spin–orbit coupling."], "caution": "Some of these results are doubtful; see the notes after them.", "values": {"resistivity_300K_microohm_cm": 72, "resistivity_by_axis_300K_microohm_cm": {"a": 54, "b": 92, "c": 82}, "resistivity_rise_300K_percent_per_K": 0.37, "resistivity_77K_microohm_cm": 11, "resistivity_of_8nm_wire_along_best_of_three_axes_300K_microohm_cm": 76, "current_weighted_mean_free_path_300K_nm": 5.2, "drude_lifetime_300K_fs": 16, "electronic_thermal_conductivity_by_wiedemann_franz_300K_W_per_m_K": 10, "plasma_energy_eV": 2.1, "plasma_energy_by_axis_eV": {"a": 2.4, "b": 1.8, "c": 1.9}, "root_mean_square_fermi_speed_1e6_m_per_s": 0.3, "states_of_both_spins_at_fermi_level_per_eV_per_atom": 0.37, "electron_phonon_coupling_lambda": 0.25, "transport_electron_phonon_coupling": 0.26, "phonon_energy_below_which_half_of_the_transport_coupling_lies_meV": 17, "phonon_energy_below_which_half_of_the_resistivity_at_77K_lies_meV": 9.8}, "structure": {"cell": {"a": 3.814, "b": 12.123, "c": 12.359}, "sites": [["Sc", "4a", 0, 0, 0], ["Sc", "4c", 0, 0.4298, 0.25], ["Sc", "8f", 0, 0.2629, 0.6164], ["Sb", "4c", 0, 0.1079, 0.25], ["S", "8f", 0, 0.367, 0.0582]], "relaxed_in": "r²SCAN", "starting_structure": "a calculated one from the Open Quantum Materials Database"}, "ground_state": {"method": "r²SCAN", "program": "dft", "energy_above_hull_meV_per_atom": 16, "magnetic_order": "none"}, "notes_on_the_results": {"notes": ["A separate calculation in r²SCAN, without spin–orbit coupling, found an imaginary harmonic phonon, of 2.4i meV. That instability is slight enough to be an error of the meshes or the functional, but it makes these values less sure.", "The values aren't for the structure given, but for the one to which it relaxes again in PBEsol without spin–orbit coupling, where its volume is 3.4% smaller.", "In μΩ cm, the resistivity is 1207 times the transport coupling, λ_tr, over the square of the plasma energy in eV, times 0.94 for how fully 300 K excites the phonons, and times 1.01 for the rest: the current favours the states that scatter least, and the bands change within kT of the Fermi level. The rise with temperature and the value at 77 K are by Ziman's formula, which at 77 K lay 10 to 80% above the full Boltzmann equation in our tests.", "The wire is a square one along a, the best of three directions at right angles, whose walls scatter every electron diffusely. Wires in other directions may differ: in our two tests on cubic metals, they gave up to 7% more in NiAl, and about twice as much in ReO₃.", "The mean free path isn't scaled to the converged plasma energy, and its convergence with the mesh for the Fermi surface wasn't checked. With an eighth of the points on the mesh for the Fermi surface, the resistivity comes out within 1%, and changes by up to 2% along single directions, and the wire's differs by 1%. The full mesh's density of states is within 3% of the converged one. The phonons' own mesh wasn't refined. The phonons were calculated directly at none of the wavevectors that would double the primitive cell, so an instability there could be missed."]}, "run_times": {"this_property": ["PBEsol single point, 2 runs (14 atoms): 7 s (40 k-points) and 32 s (324 k-points) on 4 vCPUs (Intel Xeon).", "PBEsol relaxation (14 atoms, 180 k-points, 6 steps): 12 s on 16 vCPUs (Intel Xeon).", "PBEsol+SOC DFPT electron–phonon coupling with its ground state, Boltzmann resistivity and Eliashberg equations (14 atoms, 135 k-points, 5-point q-mesh, 2,560-point fine k- and q-mesh): 4.4 h on 60 vCPUs (Intel Xeon).", "Together these used 267 vCPU-hours."]}}